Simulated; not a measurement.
{"material": "A free film of non-polar orthorhombic (Pbcn) ZrO2 with (111) faces, 5 layers of cations thick, at its crystal's own lattice, with 2 × (H2O taken up) on each face of the cell", "series": ["A free film of ZrO2 with faces that come from the fluorite cube's {111}, 5 layers of cations thick, at its crystal's own lattice, with 2 × (H2O taken up) on each face of the cell. What changes is the phase and its face.", "A free film of non-polar orthorhombic (Pbcn) ZrO2 with (111) faces, 5 layers of cations thick, at its crystal's own lattice, with both faces ended alike. What changes is the ending.", "A free film of a compound in the phase non-polar orthorhombic (Pbcn) with (111) faces, 5 layers of cations thick, at its crystal's own lattice, with 2 × (H2O taken up) on each face of the cell. What changes is the compound.", "A free film of non-polar orthorhombic (Pbcn) ZrO2 with (111) faces, 5 layers of cations thick, at its crystal's own lattice, with n × (H2O taken up) on each face of the cell. What changes is the number n."], "method": "Plane-wave PAW DFT in VASP 6.6.1, with static nuclei and a 600 eV cutoff, on a neutral periodic film of Zr20O44H8 with 14 Å of vacuum and a dipole correction. It was cut from the crystal's r²SCAN+rVV10 structure (indexed on a cell of 5.029, 5.615 and 5.183 Å at 90.0°, 90.0° and 90.0°), with a face of 7.222 × 7.538 Å at 117.7°. Energies are on a 1×2 k-mesh that is shifted off Γ. Levels are on a 2×2 one with Γ, which can miss a band's edge, and so are HSE06's energies, as differences from r²SCAN+rVV10's. One-shot HSE06 is HSE06's energy and levels on r²SCAN+rVV10's orbitals, without self-consistency. There is no vibrational energy, substrate or electrode. The learned potential PET-MAD, with an electrostatic term of ours, relaxed 546 arrangements of a face on 1 cut of the crystal, with the inside held, and then 48 whole films. With its steps, r²SCAN+rVV10 relaxed 5 structures, and this is the lowest that keeps the phase. The others ended +0.05, +0.10, -0.86 and -1.46 eV from it. No larger cell was searched, and no other phase unless the film fell into it. Every atom was free, with no symmetry. The other functionals' values are single points on that structure and on its crystal's. By our own marks, a film keeps its phase if at most a twentieth of its middle layers' bonds break, as few are new, and as vectors they lie within 0.35 Å of the crystal's on average. A bond that moves by over 1.2 Å counts as broken.", "known_errors": ["r²SCAN+rVV10's adsorption energies of water, with no vibrations, against 10 heats measured on oxides' powders: 39% off on average (our mark is 25%), and 10 are too large in size; the changes between them are 59% off (mark 50%), and 26 of 33 go the right way. This missed our marks.", "r²SCAN+rVV10's adsorption energies of water and ammonia, with no vibrations, against 6 from thermal desorption off single faces of TiO2 and MgO: 24% off on average (our mark is 25%), and 5 are too large in size; the changes between them are 40% off (mark 50%), and 6 of 6 go the right way. This met our marks.", "r²SCAN+rVV10's surface energies with water, against 7 measured on powders: 62% off on average (our mark is 25%), and 0 are too large in size; the changes between them are 92% off (mark 50%), and 13 of 17 go the right way. This missed our marks.", "The crystals' ionisation energies in HSE06, one-shot or self-consistent, against 9 from photoemission on oxides and GaN: 7% off on average (our mark is 10%), and 3 are too large in size; the changes between them are 71% off (mark 50%), and 24 of 27 go the right way. This missed our marks.", "A search with twice the effort, from another seed, found a lower form, by over 0.02 J/m², in 3 of 34 films with an ending or moved ions that keep their phase. The largest gain was 0.09 J/m², or 8% of their mean surface energy.", "The records give the forms so found, but a film with no such start may have missed as much.", "With hydrogen on the faces, the levels depend on which of several nearly tied arrangements is lowest. In 33 of our first 94 watered films with several forms, those within 0.1 eV of each other differed by over 0.5 eV in the vacuum's step, and by up to 1.9 eV, or 30% of an ionisation energy.", "In PBEsol, Quantum ESPRESSO's energies for each area differ from VASP's by 1.1% on average, in 82 of our bare films.", "On average over the 319 of our bare ZrO2 films that had both, one-shot HSE06 differs from self-consistent HSE06 by 0.2% in the energy for each area, +0.05 eV (+0.6%) in the ionisation energy and +0.12 eV (+2.4%) in the gap."], "doubts": ["Some of these results are doubtful; see the notes after them."], "thickness_at_the_crystal's_density_nm": 1.52, "r²SCAN+rVV10_phase": "Of the 42 bonds that its middle has as cut, it has broken 0, and it has made 0 new. As vectors they lie 0.07 Å from the crystal's. The coordination there is 5.8. So it keeps its phase. It is only metastable, as another film that was found lies 1.46 eV a cell (73 meV per cation) lower in r²SCAN+rVV10, at the same lattice. Of the 42 bonds that that one's middle has as cut, it has broken 0, and it has made 6 new. As vectors they lie 0.58 Å from the crystal's. The coordination there is 6.7. So it has left its phase, as it was cut. Of the compound's crystals that we calculated, each turned and strained to fit, the nearest to its middle is monoclinic (P2₁/c), with the atoms a root-mean-square 0.07 Å off, and the next is polar orthorhombic (Pca2₁), at 0.41 Å.", "energies": {"about": "The film's energy over that of its crystal and the gases, for the area of its two faces, so it's their mean. The cell takes up 4 H2O, as free molecules at 0 K.", "surface_energy_J_per_m2": {"r²SCAN+rVV10": 0.352, "r²SCAN": 0.229, "PBEsol": 0.157, "LDA": 0.103, "one-shot HSE06": 0.22, "spread_as_percent_of_the_main_value": 71}, "the_compound's_usual_phase": "monoclinic (P2₁/c)", "the_film's_energy_over_that_phase's_crystal_and_the_gases_meV_per_cation": {"r²SCAN+rVV10": 248.5, "r²SCAN": 194.9, "PBEsol": 206.6, "LDA": 229.0, "one-shot HSE06": 174.8}, "its_own_crystal's_part_of_that_meV_per_cation": {"r²SCAN+rVV10": 142.5, "r²SCAN": 125.9, "PBEsol": 159.5, "LDA": 198.1, "one-shot HSE06": 108.6}, "coverage": "4.15 × (H2O taken up) per nm²", "energy_of_the_change_from_the_bare_film_eV": {"for": "each (H2O taken up)", "r²SCAN+rVV10": -1.778, "r²SCAN": -1.645, "PBEsol": -1.631, "LDA": -2.032, "one-shot HSE06": -1.504, "methods_agree_on_the_sign": "yes"}}, "r²SCAN+rVV10_stress": {"about": "The film's stress beyond its crystal's, as the mean of its two faces. It's positive where a face would shrink, and x is along the cell's first axis.", "surface_stress_N_per_m": {"xx": 1.2, "yy": 0.07, "xy": -0.57}}, "levels_eV": {"the_top's_vacuum_over_the_bottom's": {"r²SCAN+rVV10": 0.0, "r²SCAN": 0.0, "PBEsol": 0.0, "LDA": 0.0}, "about_the_edges": "Against the vacuum beside each face. The film's own edges are its last filled and first empty levels, wherever in the film they lie. The crystal's edges are those of the bulk, placed by the mean potential at the middle layers' cations, so they leave out surface states and confinement.", "the_film's_own_edges": {"r²SCAN+rVV10": {"top": {"ionisation_energy": 7.53, "electron_affinity": 2.64}, "bottom": {"ionisation_energy": 7.53, "electron_affinity": 2.64}, "gap": 4.89}, "one-shot HSE06": {"top": {"ionisation_energy": 8.3, "electron_affinity": 2.18}, "bottom": {"ionisation_energy": 8.3, "electron_affinity": 2.18}, "gap": 6.12}}, "the_crystal's_edges": {"r²SCAN+rVV10": {"top": {"ionisation_energy": 7.61, "electron_affinity": 2.53}, "bottom": {"ionisation_energy": 7.61, "electron_affinity": 2.53}, "gap": 5.08}, "one-shot HSE06": {"top": {"ionisation_energy": 8.36, "electron_affinity": 2.02}, "bottom": {"ionisation_energy": 8.36, "electron_affinity": 2.02}, "gap": 6.34}}, "change_in_the_crystal's_ionisation_energy_from_the_bare_film_as_the_faces'_mean": {"r²SCAN+rVV10": 0.08, "one-shot HSE06": 0.08, "methods_agree_on_the_sign": "yes"}}, "r²SCAN+rVV10_structure": {"about": "Coordinations are Hoppe's effective ones, with their weighted bond lengths. An anion's charge is Bader's, with its hydrogens'. A face's anions are those down to 1.2 Å under its outer layer of cations.", "space_group_within_0.05_A": "P-1", "its_cut_leaves_two_like_faces": true, "the_crystal": {"coordination": 5.7, "bond_A": 2.096, "bader_charge_e": 2.69, "anions": ["8 O on 3 cations at 2.11 Å, -1.35 e"]}, "layers_of_cations_from_the_top": {"coordination": [5.5, 5.8, 5.8, 5.8, 5.5], "bond_A": [2.089, 2.097, 2.095, 2.096, 2.089], "bader_charge_e": [2.67, 2.69, 2.69, 2.69, 2.67]}, "spacings_between_them_A": [3.075, 3.063, 3.062, 3.075], "their_changes_from_the_crystal's_percent": [1.3, 0.9, 0.9, 1.3], "each_face's_anions_and_any_foreign_ones_inside": {"top": ["2 O on 2 cations at 2.00 Å, -1.29 e", "4 O on 3 cations at 2.13 Å, -1.36 e", "1 OH on 1 cation at 2.02 Å, -0.67 e", "1 OH on 2 cations at 2.16 Å, -0.69 e", "1 OH2 on 1 cation at 2.26 Å, +0.01 e"], "bottom": ["2 O on 2 cations at 2.00 Å, -1.29 e", "4 O on 3 cations at 2.13 Å, -1.36 e", "1 OH on 1 cation at 2.02 Å, -0.67 e", "1 OH on 2 cations at 2.16 Å, -0.69 e", "1 OH2 on 1 cation at 2.26 Å, +0.01 e"]}, "cell_A": [[7.222, 0.0, 0.0], [-3.502, 6.675, 0.0], [0.0, 0.0, 30.9]], "fractional_positions": {"H": "0.8931 0.6979 0.7731; 0.9593 0.5325 0.7577; 0.8555 0.9373 0.7553; 0.5503 0.9631 0.7552; 0.9074 0.2358 0.2448; 0.6020 0.2616 0.2447; 0.4983 0.6664 0.2423; 0.5645 0.5010 0.2269", "O": "0.0137 0.6753 0.7670; 0.7180 0.8190 0.7549; 0.4776 0.0246 0.7394; 0.1097 0.0596 0.7281; 0.9168 0.3469 0.7249; 0.4949 0.4132 0.7055; 0.3115 0.6453 0.7003; 0.8945 0.6943 0.6750; 0.7400 0.0180 0.6690; 0.3504 0.0392 0.6586; 0.1359 0.3028 0.6378; 0.7424 0.3271 0.6287; 0.5787 0.6512 0.6234; 0.1556 0.6963 0.6040; 0.9816 0.9322 0.5942; 0.5535 0.9779 0.5746; 0.4000 0.3045 0.5696; 0.0029 0.3231 0.5600; 0.7924 0.5896 0.5398; 0.3972 0.6094 0.5284; 0.2426 0.9367 0.5242; 0.8149 0.9816 0.5054; 0.6428 0.2175 0.4945; 0.2150 0.2624 0.4758; 0.0604 0.5897 0.4716; 0.6653 0.6095 0.4602; 0.4548 0.8759 0.4400; 0.0578 0.8946 0.4304; 0.9043 0.2213 0.4254; 0.4761 0.2667 0.4058; 0.3022 0.5027 0.3960; 0.8790 0.5477 0.3765; 0.7153 0.8718 0.3713; 0.3219 0.8961 0.3622; 0.1073 0.1598 0.3413; 0.7176 0.1809 0.3310; 0.5632 0.5045 0.3250; 0.1462 0.5536 0.2997; 0.9628 0.7857 0.2945; 0.5410 0.8519 0.2751; 0.3480 0.1392 0.2719; 0.9800 0.1744 0.2606; 0.7395 0.3800 0.2451; 0.4439 0.5236 0.2329", "Zr": "0.1769 0.8437 0.7066; 0.1658 0.3185 0.7018; 0.6269 0.7279 0.6934; 0.6475 0.2453 0.6927; 0.8335 0.1013 0.6060; 0.8364 0.6095 0.6056; 0.3012 0.0223 0.5935; 0.2988 0.5245 0.5913; 0.4999 0.3903 0.5059; 0.4951 0.8936 0.5052; 0.9626 0.3056 0.4948; 0.9579 0.8089 0.4940; 0.1590 0.6744 0.4087; 0.1565 0.1768 0.4064; 0.6214 0.5894 0.3943; 0.6242 0.0977 0.3941; 0.8102 0.9537 0.3073; 0.8307 0.4710 0.3066; 0.2920 0.8802 0.2982; 0.2808 0.3551 0.2933"}}, "notes_on_the_results": {"doubts": ["ZrO2's free Pbcn crystal isn't quite a minimum in r²SCAN+rVV10. ", "Any faces with which it leaves its phase are passed over, so its faces needn't be those that it has at other thicknesses.", "The bare film that its change counts from is only metastable, 0.29 J/m² over one that has left the phase, in r²SCAN+rVV10.", "No barrier towards the lower film was calculated, so this one may only rest on a shoulder on the way there."]}, "run_times": ["a crystal's r²SCAN+rVV10 relaxation in VASP, with steps from PET-MAD, 10 runs (12 to 24 atoms): 274 to 1,537 s each on 16 vCPUs (AMD EPYC, Intel Xeon).", "a search of the faces with the learned potential PET-MAD, 5 runs (60 to 72 atoms): 202 to 758 s each on 16 vCPUs (AMD EPYC, Intel Xeon).", "a film's r²SCAN+rVV10 relaxation in VASP, with steps from PET-MAD, 16 runs (60 to 72 atoms): 428 to 2,197 s each on 16 vCPUs (AMD EPYC, Intel Xeon).", "relaxations with the learned potential PET-MAD, 3 runs (60 to 72 atoms): 48 to 137 s each on 8 vCPUs (AMD EPYC, Intel Xeon).", "a film's single points in VASP, in r²SCAN+rVV10, r²SCAN, PBEsol and the LDA, with Bader's charges by critic2, 2 runs (60 to 72 atoms): 1,329 to 1,338 s each on 16 vCPUs (AMD EPYC).", "a film's one-shot HSE06 single point in VASP, after one in r²SCAN+rVV10 (72 atoms): 1,105 s on 32 vCPUs (Intel Xeon).", "a crystal's single points in VASP, in r²SCAN+rVV10, r²SCAN, PBEsol and the LDA, with Bader's charges by critic2 (12 atoms): 238 s on 8 vCPUs (AMD EPYC).", "a crystal's one-shot HSE06 single point in VASP, after one in r²SCAN+rVV10, 3 runs (12 atoms): 197 to 278 s each on 8 vCPUs (AMD EPYC).", "a crystal's single points in VASP, in r²SCAN+rVV10, r²SCAN, PBEsol and the LDA, with Bader's charges by critic2, 2 runs (12 atoms): 179 to 256 s each on 16 vCPUs (AMD EPYC).", "a film's one-shot HSE06 single point in VASP, after one in r²SCAN+rVV10 (60 atoms): 1,623 s on 16 vCPUs (AMD EPYC).", "a molecule's r²SCAN+rVV10 relaxation in VASP, and its single points in the other functionals (3 atoms): 457 s on 16 vCPUs (AMD EPYC).", "a crystal's r²SCAN+rVV10 relaxation in VASP, with steps from PET-MAD, 2 runs (12 atoms): 330 to 446 s each on 8 vCPUs (Intel Xeon)."]}